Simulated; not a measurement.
{"formula": "Rb2LiCrCl6", "space_group": "P-3m1", "property": "magnetic ordering temperature, exchange couplings and magnons", "method": {"name": "r²SCAN+U+rVV10 (U = 1 eV on Cr) fit to collinear orders' energies, with a classical Monte Carlo", "program": "The DFT code and UppASD 6.0.2", "known_error": "On oxides and fluorides with a U it was mostly too low, and came within a quarter of the measured ordering temperature for 7 of 9 in our first test but only 1 of 11 in a second, where it gave 0.1 to 2 times the measured one, and it was far too high for a ferromagnetic iodide."}, "notes": ["These values belong to the calculated collinear order, which may well not be the real one, and another order would have others.", "The couplings are from the energies of collinear orders, with the relaxed crystal held. 12 runs were made, in cells of up to 40 atoms. The k-meshes have 12 to 36 points.", "The model leaves out anisotropy, which can hold a collinear order against a small gain.", "The Curie–Weiss temperature is much rougher than an ordering temperature, and can have the wrong sign where couplings compete.", "A coupling's neighbours are the number of such pairs that an atom of its first site has, on average.", "With the same couplings, quantum spins S would have mean-field and Curie–Weiss temperatures (S + 1)/S times as large as these classical ones.", "With a U the couplings and magnons may still be too strong. Classical spins order too low, which can hide that in the temperature.", "The remaining notes are on the crystal's structure and ground state.", "In our tests on five chlorides and bromides, the gap in r²SCAN with a U was up to 1.5 eV too narrow.", "r²SCAN+U+rVV10 can choose the wrong magnetic order, or give one to a crystal that really has none."], "caution": "Some of these results are doubtful; see the notes after them.", "structure": {"cell": {"a": 6.897, "c": 5.929}, "sites": [["Rb", "2d", "1/3", "2/3", 0.2567], ["Li", "1a", 0, 0, 0], ["Cr", "1b", 0, 0, 0.5], ["Cl", "6i", 0.1602, 0.8398, 0.7326]], "relaxed_in": "r²SCAN+U+rVV10 (U = 1 eV on Cr)", "starting_structure": "a calculated one, made by putting other elements into a structure from the Materials Project or the Crystallography Open Database and relaxing it with the learned potential PET-OMat"}, "values": {"neel_temperature_K": null, "mean_field_temperature_K": null, "curie_weiss_temperature_K": -8.6, "model_keeps_the_order": false, "magnon_bandwidth_meV": null, "mean_spins_with_what_they_induce_μB": {"Cr": 3.0}, "chief_couplings": [{"pair": "Cr–Cr", "distance_Å": 5.93, "neighbours": 2, "spins": "opposed", "J_meV": -0.26}, {"pair": "Cr–Cr", "distance_Å": 6.9, "neighbours": 6, "spins": "67% opposed", "J_meV": -0.29}, {"pair": "Cr–Cr", "distance_Å": 9.1, "neighbours": 12, "spins": "33% opposed", "J_meV": 0.0}]}, "ground_state": {"method": "r²SCAN+U+rVV10", "program": "dft", "energy_above_hull_meV_per_atom": 0, "magnetic_order": "antiferromagnetic"}, "notes_on_the_results": {"notes": ["They are fitted to E = −Σ J e·e over pairs of unit vectors, so a positive J favours parallel spins. There are 3 couplings, out to 9.1 Å, which take in those of longer bonds. The fit misses the energies by 0.00 meV per spin, where those energies span 1.7 meV per spin.", "All of one atom's couplings add up to: Cr +1.09 meV. In such a sum each counts as positive where it favours this order. In the model, parallel spins lie 1.7 meV per spin above this order, with the structure held.", "Cooled in UppASD, the model ends in a spiral or canted state, 0.14 meV per spin below this order. That gain is 20.8% of the cooled state's energy. In that state the Cr–Cr pairs at 6.90 Å that are parallel in this order have a mean cosine of −0.50, and the Cr–Cr pairs at 6.90 Å that are opposed in this order have a mean cosine of −0.50.", "In a classical Monte Carlo (UppASD) the cooled state orders at 3.1 K, against 5.3 K in mean field. Since that state isn't the collinear order that was calculated, neither of its temperatures is given as a value."]}, "run_times": {"this_property": ["r²SCAN+U+rVV10 single point, 12 runs (spin-polarised): from 6 s (20 atoms, 24 k-points) to 36 s (40 atoms, 12 k-points) on 16 vCPUs, summing to 3.7 min.", "UppASD, classical Heisenberg Monte Carlo temperature scan with the model's ground state (2 spins and 20 couplings per cell, supercells of some thousands of spins): 27 s on 16 vCPUs (AMD EPYC).", "Together these used 66 vCPU-minutes."]}}